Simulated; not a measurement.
{"step": "Rh(C2H4)Cl2* → RhCl2* + C2H4*", "face": "RhAl(110)", "about": "Part of a network of reactions for the thermal atomic layer deposition of RhAl on itself. The slab was cut from the crystal at rev-vdW-DF2's lattice (a = 2.990 Å), and is 6.4 Å thick, with its lowest 50% of atoms held and Al and Rh outermost. In rev-vdW-DF2 it had the lowest surface energy of 8 endings of 5 low-index faces that aren't polar, each in its smallest cell, at chemical potentials midway between those of the film's equilibria with its two neighbouring solids. In rev-vdW-DF2's tests of this slab with Cl, CO and an adatom, a finer k-mesh than the energies' moved an energy of adsorption by up to 0.04 eV (2.3%), a wider cell (where the site was the same) by 0.009 eV (0.5%), and more held layers by 0.06 eV (3.7%), where the percentages are of those energies' mean size.", "method": "Plane-wave PAW DFT in our DFT code. rev-vdW-DF2 made the structures and vibrations, from starts that learned potentials proposed, and r²SCAN+rVV10, optB88-vdW and RPBE are single points on those structures. optB88-vdW is close kin to rev-vdW-DF2, so their agreement shows little, and RPBE has no dispersion, so it binds large fragments too weakly. A star marks what is adsorbed. Each fragment is alone in its cell on a clean face, where a film that grows is crowded and rough. Energies are electronic, with no zero-point energy unless they say so. The slab is Al32Rh32, with its lowest 32 atoms held, in a cell of 1.01 nm² by 25 Å, with a dipole correction. Its k-mesh is 2×2 shifted for structures and 3×3 for energies, which are extrapolated from a Gaussian smearing of 0.2 eV. Each energy had a search for lower electronic states. rev-vdW-DF2's also tested for a magnet, and the other methods have spin only where it found one. Wavenumbers are with the slab held still, so by the reduced mass the stretch of a bond to one of its atoms is too low, by up to about half where that atom is much the lighter. Reactants and products are each at their lowest found, and apart, from runs that aren't among those timed here. Atoms count as bonded within 1.22 times the sum of their covalent radii plus 0.1 Å, and hollows of different stacking aren't told apart.", "search": "The learned potential PET-MAD began 32 scans, and refined the lowest. Another learned potential climbed from 32 copies of the lowest tops. DFT tried 2 of the lowest paths, and a lower one may exist. Moves between sites and conformers are taken to be faster than the step. One calculator jumped between all these structures, which is the likely cause of any warning on its trajectory's energy.", "known_errors": ["Against 15 barriers of small molecules on Ru, Rh, Ir and NiAl, derived from measurements (three are those of functionals that match molecular beams, one of them RPBE), the mean absolute error was 0.41 eV (46% of the mean size) in rev-vdW-DF2, 0.50 (55%) in r²SCAN+rVV10, 0.35 (39%) in optB88-vdW and 0.16 (18%) in RPBE. On average rev-vdW-DF2 put the 7 from the gas 0.56 eV (77%) too low, the 5 splittings on the surface 0.29 eV (31%) too low and the 3 recombinations 0.28 eV (22%) too high. In rev-vdW-DF2, 29 differences between them of over 0.2 eV (0.87 on average) were 58% off, and 86% had the right sign. So rev-vdW-DF2 missed our pass mark (0.2 eV and 25%, with differences under 50% off and 85% right in sign). RPBE met it. Trends between faces are barely tested. No measured case had a halogen, a precursor or a large ligand, or was on Mo or a silicide.", "In all 26 whole reactions that were checked against tabulated enthalpies (of metal halides, carbonyls and RuO₄), all four methods put the way from the gaseous precursor to the film too far uphill, by a mean 1.6 to 1.9 eV a molecule (47% to 57% of the mean size). Their spread doesn't show this error, and how it's shared among the steps is unknown.", "A random 162 steps were searched again on PET-MAD alone, about three times as hard and from another seed. In rev-vdW-DF2 its top was over 0.1 eV lower (about 14% of a typical barrier) in 24, and that much higher in 11. Only 10 of the lower ones were converged saddles that lead to the products, and those were at most 0.5 eV lower.", "As a test of the program alone, VASP made r²SCAN+rVV10 single points on the same structures for 1099 steps of smaller fragments without spin. Its barriers differed from our DFT code's by a mean 0.004 eV (0.6% of their mean size), and by at most 0.03."], "outcome": "The top is a saddle that was converged on DFT's forces, with a negative curvature along its mode. DFT relaxations from its two sides gave the structures before and after it. Those could stop at 0.05 eV/Å, so either may be a shelf and no true minimum. It's the highest point of a path of several stages, not all of which DFT followed. The reactants are still whole on both sides of this saddle, so it only changes how they're bound. A further search went on from there towards the products, and its top lies 0.04 eV lower in rev-vdW-DF2.", "top_above_the_reactants_eV": {"rev-vdW-DF2": 0.57, "r²SCAN+rVV10": 0.59, "optB88-vdW": 0.57, "RPBE": 0.71, "range": "0.14 eV, 23% of their mean size (0.02 eV without RPBE)"}, "reaction_energy_eV": {"rev-vdW-DF2": -0.4, "r²SCAN+rVV10": -0.38, "optB88-vdW": -0.35, "RPBE": -0.37, "range": "0.05 eV, 13% of their mean size (0.05 eV without RPBE)", "signs": "agree"}, "rates": {"about": "By transition-state theory, at kT/h over the highest in free energy of the top and the two sides, with no tunnelling, diffusion or count of equivalent paths. Where two fragments meet, a constant is per site, and is to be multiplied by both coverages. The adsorbate's atoms vibrate harmonically on a rigid slab, with imaginary modes and those under 50 cm⁻¹ raised to that, which understates the entropy of what is loosely bound.", "°C": [200, 300, 400], "forward": {"rev-vdW-DF2_zero_point_change_to_the_top_eV": -0.07, "rev-vdW-DF2_prefactor_over_the_top_at_300_°C_per_s": "1.5e+13", "log10_rate_constant_per_s": {"rev-vdW-DF2": [7.8, 8.8, 9.5], "r²SCAN+rVV10": [7.6, 8.6, 9.3], "optB88-vdW": [7.8, 8.8, 9.5], "RPBE": [6.3, 7.6, 8.5], "range": [1.5, 1.2, 1.0], "range_without_RPBE": [0.2, 0.2, 0.2]}}, "backward": {"rev-vdW-DF2_zero_point_change_to_the_top_eV": -0.06, "rev-vdW-DF2_prefactor_over_the_top_at_300_°C_per_s": "1.1e+13", "log10_rate_constant_per_s": {"rev-vdW-DF2": [3.3, 5.1, 6.3], "r²SCAN+rVV10": [3.3, 5.1, 6.3], "optB88-vdW": [3.9, 5.6, 6.7], "RPBE": [2.2, 4.1, 5.5], "range": [1.7, 1.5, 1.2], "range_without_RPBE": [0.6, 0.5, 0.4]}}}, "in_rev-vdW-DF2": {"apart": {"Rh(C2H4)Cl2*": "Rh to 2 Al and 2 Rh; Cl to 1 Al and 1 Rh (×2)", "RhCl2*": "Rh to 2 Al and 2 Rh; Cl to 1 Rh (×2)", "C2H4*": "C to 1 Rh (×2)"}, "along_the_path": {"before": {"eV_against_the_top_on_the_structures_mesh": -0.59, "parting_Rh1–C5_Å": 2.21, "bonded": "Rh to 2 Al and 2 Rh; Cl to 1 Al and 1 Rh; Cl to 1 Rh"}, "top": {"eV_against_the_top_on_the_structures_mesh": 0.0, "parting_Rh1–C5_Å": 2.3, "bonded": "Rh to 2 Al and 2 Rh; Cl to 1 Al and 1 Rh; Cl to 1 Rh"}, "after": {"eV_against_the_top_on_the_structures_mesh": -0.24, "parting_Rh1–C5_Å": 2.11, "bonded": "Rh to 2 Al and 2 Rh; C to 1 Rh; Cl to 1 Al and 1 Rh; Cl to 1 Rh"}}, "at_the_top": {"bonds_to_the_slab_Å": {"Rh1–Al(s)": [2.38, 2.48], "Rh1–Rh(s)": [2.95, 2.97], "Cl8–Rh(s)": [2.6], "Cl8–Al(s)": [2.61], "Cl9–Rh(s)": [2.61]}, "own_bonds_Å": {"C2–H3": 1.11, "C2–H4": 1.09, "Rh1–C5": 2.3, "C2–C5": 1.38, "C5–H6": 1.1, "C5–H7": 1.09, "Rh1–Cl8": 2.43, "Rh1–Cl9": 2.4}, "bader_charge_e": -1.45, "bader_charges_e": {"Rh1": -0.45, "C2": -0.09, "H3": 0.03, "H4": 0.05, "C5": -0.08, "H6": 0.05, "H7": 0.05, "Cl8": -0.54, "Cl9": -0.48}, "work_function_eV": {"clean": 5.05, "with_it": 4.65}, "d_band_centre_of_the_bonded_atoms_when_clean_eV": -1.61, "largest_move_of_a_slab_atom_Å": 0.18, "wavenumbers_cm-1": "139i 50 55 67 92 127 138 149 154 171 178 203 246 251 428 797 818 873 944 1178 1237 1371 1482 2851 2998 3091 3113", "structure_Å": "Rh1 0.00 0.00 1.79; C2 -0.09 -2.78 2.54; H3 0.43 -3.64 2.07; H4 -1.15 -2.89 2.74; C5 0.64 -1.76 3.12; H6 0.20 -1.20 3.95; H7 1.73 -1.78 3.07; Cl8 2.27 0.82 2.09; Cl9 -2.36 -0.25 2.15; Al(s) 0.88 1.43 -0.03; Al(s) -0.72 -1.14 -0.16; Rh(s) -1.70 1.39 -0.17; Rh(s) 1.88 -1.13 -0.21; Rh(s) 3.53 1.28 -0.14; Rh(s) -3.35 -1.03 -0.14"}}, "run_times": ["a search for a fragment's poses with the learned potential PET-MAD (73 atoms): 495 s on 16 vCPUs (Intel Xeon).", "a search for a step's saddles with the learned potential PET-MAD, 2 runs (73 atoms): 1,159 to 1,493 s each on 16 vCPUs (AMD EPYC, Intel Xeon).", "rev-vdW-DF2 search for a saddle and its ends in our DFT code, with the learned potential PET-MAD choosing the steps, 4 runs (73 atoms): 549 to 2,728 s each on 16 vCPUs (AMD EPYC, Intel Xeon).", "rev-vdW-DF2 relaxation of a slab in our DFT code (64 atoms): 21 s on 16 vCPUs (AMD EPYC).", "rev-vdW-DF2 single point on a slab in our DFT code, with a search for lower electronic states, 3 runs (64 to 73 atoms): 12 to 206 s each on 16 vCPUs (AMD EPYC).", "r²SCAN+rVV10 single point on a slab in our DFT code, with a search for lower electronic states, 2 runs (64 to 73 atoms): 72 to 315 s each on 16 vCPUs (AMD EPYC, Intel Xeon).", "optB88-vdW single point on a slab in our DFT code, with a search for lower electronic states, 2 runs (64 to 73 atoms): 21 to 31 s each on 16 vCPUs (AMD EPYC, Intel Xeon).", "RPBE single point on a slab in our DFT code, with a search for lower electronic states, 2 runs (64 to 73 atoms): 18 to 36 s each on 16 vCPUs (AMD EPYC).", "searches for saddles and their ends with a learned potential, and not DFT (73 atoms): 39 s on one shared H100.", "rev-vdW-DF2 relaxation of a held top in our DFT code, with the learned potential PET-MAD choosing the steps (73 atoms): 168 s on 16 vCPUs (Intel Xeon).", "rev-vdW-DF2 force constants of an adsorbate by finite differences in our DFT code, 2 runs (73 atoms): 305 to 452 s each on 16 vCPUs (AMD EPYC)."]}